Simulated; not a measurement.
{"step": "cyclo[CH2CH2CH2CHCHCH]* → chd* + H*", "abbreviations": {"chd": "1,3-cyclohexadiene, C6H8"}, "face": "TiN(100)", "about": "Part of a network of reactions for the thermal atomic layer deposition of TiN on itself. The slab was cut from the crystal at rev-vdW-DF2's lattice (a = 4.230 Å), and is 6.4 Å thick, with its lowest 50% of atoms held and N and Ti outermost. In rev-vdW-DF2 it had the lowest surface energy of 6 endings with the film's own formula, of 6 low-index faces that aren't polar, each in its smallest cell. In rev-vdW-DF2's tests of this slab with Cl, CO and an adatom, a finer k-mesh than the energies' moved an energy of adsorption by up to 0.03 eV (1.4%), a wider cell (where the site was the same) by 0.010 eV (0.5%), and more held layers by 0.12 eV (6.2%), where the percentages are of those energies' mean size. Its low work function can bring the program's warning of density in the vacuum, but 7.5 Å more vacuum moved the energies of NH₃, NH₂ and Br by under 0.001 eV (0.1% of their binding). Vibrations are taken on a rigid slab, so by the reduced mass the stretch of a bond to one of its N, other than H's, can be a quarter or more too low.", "method": "Plane-wave PAW DFT in our DFT code. rev-vdW-DF2 made the structures and vibrations, from starts that learned potentials proposed, and r²SCAN+rVV10, optB88-vdW and RPBE are single points on those structures. optB88-vdW is close kin to rev-vdW-DF2, so their agreement shows little, and RPBE has no dispersion, so it binds large fragments too weakly. A star marks what is adsorbed. Each fragment is alone in its cell on a clean face, where a film that grows is crowded and rough. Energies are electronic, with no zero-point energy unless they say so. The slab is Ti48N48, with its lowest 48 atoms held, in a cell of 1.07 nm² by 25 Å, with a dipole correction. Its k-mesh is 2×2 shifted for structures and 3×3 for energies, which are extrapolated from a Gaussian smearing of 0.2 eV. Each energy had a search for lower electronic states. rev-vdW-DF2's also tested for a magnet, and the other methods have spin only where it found one. Wavenumbers are with the slab held still, so by the reduced mass the stretch of a bond to one of its atoms is too low, by up to about half where that atom is much the lighter. Reactants and products are each at their lowest found, and apart, from runs that aren't among those timed here. Atoms count as bonded within 1.22 times the sum of their covalent radii plus 0.1 Å, and hollows of different stacking aren't told apart.", "search": "The learned potential PET-MAD began 18 scans and 40 guesses with the bonds half made, and refined the lowest, which it also tried at 24 other places. Another learned potential climbed from 32 copies of the lowest tops. DFT tried 2 of the lowest paths, and a lower one may exist. Moves between sites and conformers are taken to be faster than the step. One calculator jumped between all these structures, which is the likely cause of any warning on its trajectory's energy.", "known_errors": ["Against 15 barriers of small molecules on Ru, Rh, Ir and NiAl, derived from measurements (three are those of functionals that match molecular beams, one of them RPBE), the mean absolute error was 0.41 eV (46% of the mean size) in rev-vdW-DF2, 0.50 (55%) in r²SCAN+rVV10, 0.35 (39%) in optB88-vdW and 0.16 (18%) in RPBE. On average rev-vdW-DF2 put the 7 from the gas 0.56 eV (77%) too low, the 5 splittings on the surface 0.29 eV (31%) too low and the 3 recombinations 0.28 eV (22%) too high. In rev-vdW-DF2, 29 differences between them of over 0.2 eV (0.87 on average) were 58% off, and 86% had the right sign. So rev-vdW-DF2 missed our pass mark (0.2 eV and 25%, with differences under 50% off and 85% right in sign). RPBE met it. Trends between faces are barely tested. No measured case had a halogen, a precursor or a large ligand, or was on Mo or a silicide.", "A random 162 steps were searched again on PET-MAD alone, about three times as hard and from another seed. In rev-vdW-DF2 its top was over 0.1 eV lower (about 14% of a typical barrier) in 24, and that much higher in 11. Only 10 of the lower ones were converged saddles that lead to the products, and those were at most 0.5 eV lower.", "As a test of the program alone, VASP made r²SCAN+rVV10 single points on the same structures for 1099 steps of smaller fragments without spin. Its barriers differed from our DFT code's by a mean 0.004 eV (0.6% of their mean size), and by at most 0.03."], "outcome": "The top is a saddle that was converged on DFT's forces, with a negative curvature along its mode. DFT relaxations from its two sides gave the structures before and after it. Those could stop at 0.05 eV/Å, so either may be a shelf and no true minimum.", "top_above_the_reactants_eV": {"rev-vdW-DF2": 1.27, "r²SCAN+rVV10": 1.36, "optB88-vdW": 1.24, "RPBE": 1.26, "range": "0.12 eV, 9% of their mean size (0.12 eV without RPBE)"}, "reaction_energy_eV": {"rev-vdW-DF2": 1.11, "r²SCAN+rVV10": 1.14, "optB88-vdW": 1.05, "RPBE": 1.15, "range": "0.10 eV, 9% of their mean size (0.09 eV without RPBE)", "signs": "agree"}, "rates": {"about": "By transition-state theory, at kT/h over the highest in free energy of the top and the two sides, with no tunnelling, diffusion or count of equivalent paths. Where two fragments meet, a constant is per site, and is to be multiplied by both coverages. The adsorbate's atoms vibrate harmonically on a rigid slab, with imaginary modes and those under 50 cm⁻¹ raised to that, which understates the entropy of what is loosely bound.", "°C": [200, 300, 400], "forward": {"rev-vdW-DF2_zero_point_change_to_the_top_eV": -0.15, "rev-vdW-DF2_prefactor_over_the_top_at_300_°C_per_s": "1.8e+13", "log10_rate_constant_per_s": {"rev-vdW-DF2": [1.3, 3.5, 5.0], "r²SCAN+rVV10": [0.3, 2.6, 4.3], "optB88-vdW": [1.6, 3.7, 5.2], "RPBE": [1.4, 3.5, 5.0], "range": [1.3, 1.1, 0.9], "range_without_RPBE": [1.3, 1.1, 0.9]}}, "backward": {"rev-vdW-DF2_zero_point_change_to_the_top_eV": -0.01, "rev-vdW-DF2_prefactor_over_the_top_at_300_°C_per_s": "2.3e+12", "log10_rate_constant_per_s": {"rev-vdW-DF2": [10.7, 11.0, 11.3], "r²SCAN+rVV10": [10.1, 10.5, 10.8], "optB88-vdW": [10.4, 10.8, 11.0], "RPBE": [11.3, 11.5, 11.7], "range": [1.2, 1.0, 0.9], "range_without_RPBE": [0.6, 0.5, 0.5]}}}, "in_rev-vdW-DF2": {"apart": {"cyclo[CH2CH2CH2CHCHCH]*": "C to 1 Ti (×2)", "chd*": "no bond to the slab", "H*": "H to 1 Ti"}, "along_the_path": {"before": {"eV_against_the_top_on_the_structures_mesh": -1.29, "parting_C5–H7_Å": 1.12, "bonded": "C to 1 Ti (×2)"}, "top": {"eV_against_the_top_on_the_structures_mesh": 0.0, "parting_C5–H7_Å": 1.93, "bonded": "H to 1 Ti"}, "after": {"eV_against_the_top_on_the_structures_mesh": -0.13, "parting_C5–H7_Å": 2.78, "bonded": "H to 1 Ti"}}, "at_the_top": {"bonds_to_the_slab_Å": {"H7–Ti(s)": [1.82]}, "own_bonds_Å": {"C1–C3": 1.45, "C3–C5": 1.38, "C5–C8": 1.51, "C8–C11": 1.53, "C1–C14": 1.36, "C11–C14": 1.51}, "bader_charge_e": -0.56, "bader_charges_e": {"C1": -0.07, "C3": -0.13, "C5": 0.01, "C8": 0.06, "C11": 0.07, "C14": -0.11}, "work_function_eV": {"clean": 3.17, "with_it": 3.16}, "d_band_centre_of_the_bonded_atoms_when_clean_eV": 0.79, "largest_move_of_a_slab_atom_Å": 0.15, "wavenumbers_cm-1": "428i 65 75 98 124 184 190 260 373 475 534 535 607 691 720 724 834 895 905 922 947 975 979 1043 1110 1127 1144 1214 1267 1306 1341 1355 1385 1388 1409 1519 1572 2824 2874 2962 3002 3017 3062 3080 3097", "structure_Å": "C1 0.00 0.00 2.54; H2 0.74 0.79 2.43; C3 -1.40 0.38 2.59; H4 -1.67 1.43 2.42; C5 -2.33 -0.50 3.08; H6 -3.33 -0.15 3.34; H7 -3.36 -1.52 1.80; C8 -1.83 -1.76 3.75; H9 -2.63 -2.51 3.82; H10 -1.55 -1.49 4.78; C11 -0.60 -2.36 3.05; H12 -0.94 -2.93 2.16; H13 -0.13 -3.11 3.70; C14 0.41 -1.29 2.69; H15 1.48 -1.53 2.73; Ti(s) -3.49 -1.68 0.00"}}, "run_times": ["a search for a fragment's poses with the learned potential PET-MAD (111 atoms): 661 s on 16 vCPUs (AMD EPYC).", "a search for a step's saddles with the learned potential PET-MAD (111 atoms): 3,153 s on 16 vCPUs (Intel Xeon).", "rev-vdW-DF2 search for a saddle and its ends in our DFT code, with the learned potential PET-MAD choosing the steps (111 atoms): 1,794 s on 16 vCPUs (Intel Xeon).", "rev-vdW-DF2 relaxation of a slab in our DFT code (96 atoms): 72 s on 16 vCPUs (Intel Xeon).", "rev-vdW-DF2 single point on a slab in our DFT code, with a search for lower electronic states, 3 runs (96 to 111 atoms): 53 to 1,046 s each on 16 vCPUs (AMD EPYC, Intel Xeon).", "r²SCAN+rVV10 single point on a slab in our DFT code, with a search for lower electronic states, 2 runs (96 to 111 atoms): 138 to 141 s each on 16 vCPUs (AMD EPYC).", "optB88-vdW single point on a slab in our DFT code, with a search for lower electronic states, 2 runs (96 to 111 atoms): 53 to 90 s each on 16 vCPUs (AMD EPYC).", "RPBE single point on a slab in our DFT code, with a search for lower electronic states, 2 runs (96 to 111 atoms): 44 to 125 s each on 16 vCPUs (AMD EPYC, Intel Xeon).", "searches for saddles and their ends with a learned potential, and not DFT (111 atoms): 21 s on one shared H100.", "rev-vdW-DF2 force constants of an adsorbate by finite differences in our DFT code, 3 runs (111 atoms): 644 to 731 s each on 16 vCPUs (AMD EPYC, Intel Xeon)."]}